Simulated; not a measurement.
{"material": "amorphous SiO₂/largely crystalline HfO₂ with an oxide layer of 50% Ge and 50% Sr, at 3.6×10¹⁴ cations/cm²", "family": "thinner and thicker dipole layers between amorphous silica and largely crystalline hafnia", "design": {"dopant": "Sr", "codopant": "Ge", "share": 50, "cations": 4}, "added_cations_1e14_per_cm2": {"Ge": 1.81, "Sr": 1.81}, "method": "Learned potentials made this structure. NEP89 quenched the two films, and PET-MAD relaxed them, and then, with every mass set to 25 u, melted the middle of the stack at 5000 K, held it at 3200 K for 4.5 ps, cooled it to 1400 K in 9 ps and then to 100 K, and relaxed it. r²SCAN at 500 eV (PAW, Γ point, dipole correction) then relaxed it for up to 12 steps, towards 0.12 eV/Å. Atoms tagged 0 stayed where the potentials put them, and those tagged 2 moved as one body. The undoped stacks' and crystalline oxides' values were calculated beforehand in the DFT code, with the same PAW files. A threshold shift is the vacuum step of a blank, which is the same stack with a layer of HfO₂, less this stack's. The blank's layer has as many cations as this one. What HSE06 adds to the blank is taken from a blank with eight. No cell was tested for whether bonds still join the silica to the hafnia.", "check_against_measurements": "At this dose the method failed its check. With La, Al and Y, mean shifts from the blank were 0.165 V off, where predicting no shift gives 0.166, though the three came out in the measured order. From the stack with no layer, which wasn't the check's zero, they were 0.05 V off. The measured values were interpolated or scaled from other doses, and the other elements and quantities are unchecked at this one. No measured shift was compared for Ge. Measured with Sr alone, in other stacks: the most negative of five caps of unknown dose (Kirsch et al., Applied Physics Letters, 2008), whose shifts were 0.25 to 0.6 V in size (Sivasubramani et al., VLSI Symposium 2007).", "limits": "There is no silicon channel, gate metal or fixed charge, and the layer was put at the interface by hand. The potentials have no explicit long-range electrostatics. PET-MAD's energies favour large dipoles more than r²SCAN's do, so it probably exaggerates differences between layers. The slab's free faces can set its gap. The melt's height is fixed by an assumed volume for each oxide, which the added thickness mostly repeats.", "note": "This is one small glass. Its step scatters from glass to glass by 0.6 to 1.2 V, depending on the layer, so only the mean of many is a prediction. A state's shares are as the DFT code divides it among the atoms, and another division would give other shares.", "zero_of_the_shifts": "The blank only adds HfO₂ to HfO₂, which should shift nothing, yet its vacuum step lies 0.21 ± 0.05 V from that of the stack with no layer, for an unknown cause. So the zero of these shifts is unsure by about that much, and those from the blank were mostly more negative than the measured ones.", "threshold_shift_of_all_cells_V": {"mean": -0.44, "standard_error": 0.072, "cells": 128, "mean_from_the_stack_with_no_layer": -0.226}, "r2SCAN": {"vacuum_step_hafnia_less_silica_eV": -0.542, "slab_gap_eV": 3.916, "highest_filled_state_shares": {"O": 0.95, "Si": 0.0, "Hf": 0.05, "Ge": 0.0, "Sr": 0.0}, "lowest_empty_state_shares": {"O": 0.61, "Si": 0.05, "Hf": 0.21, "Ge": 0.1, "Sr": 0.03}, "threshold_shift_V": -0.771, "largest_force_left_eV_per_angstrom": 0.093, "dopants": {"Ge": {"effective_coordination_number": 3.98, "oxygen_bond_angstrom": 1.744, "share_of_its_oxygens_on_Si": 0.38, "share_of_its_oxygens_on_Hf": 0.62}, "Sr": {"effective_coordination_number": 4.4, "oxygen_bond_angstrom": 2.47, "share_of_its_oxygens_on_Si": 0.44, "share_of_its_oxygens_on_Hf": 0.67}}, "Si_O_Si_bridges": 43, "oxygens_on_one_Si": 10, "O_O_bonds": 0}, "structure_from_the_learned_potentials": {"cell_angstrom": [10.5, 10.5, 28.0], "elements": "O Si O Si O O O Si Si Si Si O O O O O O O Si O O O O O O O O Si Si O O O Si Si Si Si O O O O O Si O Si Si O O Si O O O Si Si Si O O Si O O O O O O O O O O Si Si O O Si O O O O Hf O Hf O Hf O O O O O O O Hf O O O O Hf O Hf Hf Hf Hf Hf O O O O O O O O Hf Hf O O O O O O O O Hf Hf O O Hf O Hf O O Hf O Hf O Hf O O Hf O Hf O Hf Hf O Hf O O Ge Ge O O Sr O O O Sr O", "tags": "1110001101110111100011001101110100101100111100011110000000010000010000011221121111111212211212212211222212111121112221121222222221121121221211221111111111", "positions_angstrom": [[8.446, 4.391, 11.771], [3.175, 1.956, 12.345], [6.964, 2.575, 10.053], [8.991, 2.382, 6.445], [5.299, 9.043, 7.344], [9.316, 6.219, 5.359], [1.303, 8.83, 12.241], [9.433, 1.462, 11.205], [4.609, 7.704, 7.927], [1.189, 3.764, 11.221], [7.35, 3.26, 11.488], [1.674, 10.321, 10.195], [9.418, 9.768, 7.707], [8.21, 1.98, 12.172], [6.976, 5.404, 9.683], [0.489, 5.022, 11.926], [4.325, 5.121, 9.742], [3.86, 3.095, 8.233], [1.38, 1.75, 6.804], [6.755, 5.609, 5.352], [2.148, 3.211, 12.417], [4.38, 7.9, 9.501], [10.026, 8.776, 5.358], [5.055, 3.831, 6.093], [6.779, 1.133, 17.299], [8.879, 0.883, 9.814], [8.08, 2.36, 7.799], [5.692, 5.28, 10.642], [9.512, 5.604, 11.532], [6.492, 2.888, 15.273], [10.437, 7.407, 7.557], [3.98, 9.204, 11.94], [5.292, 5.45, 6.025], [2.692, 6.386, 6.376], [2.666, 0.88, 9.501], [8.342, 5.941, 8.985], [5.928, 4.05, 11.71], [9.624, 5.64, 9.885], [0.071, 2.704, 6.718], [8.96, 0.892, 5.741], [1.942, 4.125, 9.832], [2.664, 9.528, 12.859], [0.081, 2.576, 10.966], [0.53, 9.583, 11.037], [9.948, 10.167, 6.209], [8.339, 5.241, 7.544], [8.464, 3.611, 5.526], [7.596, 1.493, 9.037], [10.126, 0.165, 11.898], [2.748, 8.776, 14.288], [4.398, 2.214, 13.324], [4.161, 2.634, 6.711], [5.199, 0.071, 7.859], [8.218, 5.172, 5.925], [0.951, 0.298, 6.206], [2.693, 2.35, 6.039], [10.4, 7.28, 5.926], [2.547, 5.174, 7.469], [3.906, 0.121, 8.838], [10.251, 8.654, 10.006], [8.208, 7.57, 8.826], [5.4, 6.366, 7.392], [3.919, 6.022, 5.342], [6.625, 0.3, 8.567], [1.715, 1.569, 8.368], [3.328, 1.718, 10.74], [4.995, 1.237, 6.733], [9.597, 8.398, 8.557], [3.162, 4.442, 8.797], [3.12, 7.67, 7.27], [1.366, 6.71, 5.524], [7.422, 2.428, 16.492], [8.731, 1.656, 15.906], [1.867, 9.64, 22.654], [1.868, 6.142, 22.658], [5.009, 4.378, 16.801], [4.138, 4.122, 18.612], [1.866, 2.64, 22.654], [4.458, 2.728, 15.276], [0.172, 6.114, 18.921], [4.787, 0.917, 18.286], [0.057, 4.4, 16.829], [7.302, 6.408, 15.517], [2.397, 4.742, 17.948], [0.305, 9.416, 18.965], [4.272, 4.392, 20.644], [9.167, 6.901, 12.321], [9.522, 4.398, 20.643], [3.018, 7.891, 22.23], [2.649, 7.581, 17.465], [5.265, 6.042, 18.938], [9.526, 7.89, 20.645], [9.43, 9.701, 15.016], [3.015, 0.89, 22.227], [6.793, 0.893, 20.841], [7.88, 10.173, 16.073], [0.432, 9.64, 21.125], [5.683, 6.142, 21.129], [1.523, 2.74, 17.285], [2.876, 6.827, 13.932], [9.519, 0.897, 20.642], [1.547, 4.392, 20.84], [9.558, 9.644, 22.593], [9.556, 2.645, 22.594], [5.532, 2.679, 19.049], [9.56, 6.142, 22.6], [3.232, 9.875, 18.256], [8.166, 6.147, 18.392], [9.373, 7.875, 18.548], [9.468, 4.383, 18.515], [6.797, 4.393, 20.838], [4.75, 6.712, 14.411], [0.197, 2.842, 18.929], [2.505, 3.168, 15.587], [4.268, 0.892, 20.644], [7.119, 6.142, 22.657], [4.309, 9.643, 22.602], [1.135, 0.805, 16.666], [6.572, 5.629, 17.267], [8.264, 0.892, 22.226], [0.109, 7.839, 16.9], [4.309, 6.14, 22.598], [8.268, 7.891, 22.228], [1.552, 7.891, 20.838], [3.015, 4.39, 22.228], [7.116, 2.644, 22.655], [6.799, 7.89, 20.84], [5.679, 2.643, 21.128], [7.118, 9.641, 22.655], [4.343, 8.084, 18.513], [7.762, 3.76, 17.438], [5.68, 9.641, 21.129], [4.392, 1.135, 16.329], [3.128, 2.32, 18.391], [0.43, 2.642, 21.125], [1.397, 6.205, 15.022], [8.266, 4.392, 22.228], [1.544, 0.891, 20.838], [1.472, 9.489, 17.42], [0.432, 6.143, 21.128], [5.582, 9.609, 18.983], [1.279, 6.098, 17.039], [4.274, 7.898, 20.647], [4.306, 2.642, 22.597], [4.196, 7.613, 11.187], [6.0, 7.587, 15.23], [5.607, 6.651, 11.523], [2.94, 6.671, 11.969], [9.513, 7.362, 14.529], [6.552, 9.169, 14.884], [5.492, 7.495, 16.936], [2.392, 0.622, 12.987], [0.081, 1.144, 14.429], [8.12, 8.978, 17.573]]}, "structure_after_r2SCAN": {"cell_angstrom": [10.5, 10.5, 28.0], "elements": "O Si O Si O O O Si Si Si Si O O O O O O O Si O O O O O O O O Si Si O O O Si Si Si Si O O O O O Si O Si Si O O Si O O O Si Si Si O O Si O O O O O O O O O O Si Si O O Si O O O O Hf O Hf O Hf O O O O O O O Hf O O O O Hf O Hf Hf Hf Hf Hf O O O O O O O O Hf Hf O O O O O O O O Hf Hf O O Hf O Hf O O Hf O Hf O Hf O O Hf O Hf O Hf Hf O Hf O O Ge Ge O O Sr O O O Sr O", "tags": "1110001101110111100011001101110100101100111100011110000000010000010000011221121111111212211212212211222212111121112221121222222221121121221211221111111111", "positions_angstrom": [[8.454, 4.362, 11.755], [3.207, 1.849, 12.366], [6.963, 2.559, 10.044], [8.991, 2.382, 6.445], [5.299, 9.043, 7.344], [9.316, 6.219, 5.359], [1.331, 8.76, 12.202], [9.44, 1.424, 11.227], [4.609, 7.704, 7.927], [1.215, 3.685, 11.239], [7.359, 3.226, 11.485], [1.665, 10.286, 10.167], [9.418, 9.768, 7.707], [8.201, 1.947, 12.16], [6.987, 5.365, 9.66], [0.502, 4.944, 11.93], [4.335, 5.118, 9.734], [3.86, 3.095, 8.233], [1.38, 1.75, 6.804], [6.755, 5.609, 5.352], [2.153, 3.091, 12.438], [4.369, 7.884, 9.499], [10.026, 8.776, 5.358], [5.055, 3.831, 6.093], [7.025, 0.604, 17.273], [8.88, 0.861, 9.824], [8.08, 2.36, 7.799], [5.714, 5.236, 10.628], [9.539, 5.556, 11.514], [6.69, 2.36, 15.242], [10.437, 7.407, 7.557], [4.029, 9.102, 11.98], [5.292, 5.45, 6.025], [2.692, 6.386, 6.376], [2.656, 0.857, 9.501], [8.342, 5.941, 8.985], [5.938, 4.018, 11.707], [9.632, 5.619, 9.869], [0.071, 2.704, 6.718], [8.96, 0.892, 5.741], [1.969, 4.089, 9.854], [2.695, 9.372, 12.877], [0.093, 2.525, 10.944], [0.544, 9.548, 11.036], [9.948, 10.167, 6.209], [8.339, 5.241, 7.544], [8.464, 3.611, 5.526], [7.608, 1.481, 9.04], [10.147, 0.126, 11.91], [2.733, 8.564, 14.289], [4.47, 2.083, 13.292], [4.161, 2.634, 6.711], [5.199, 0.071, 7.859], [8.218, 5.172, 5.925], [0.951, 0.298, 6.206], [2.693, 2.35, 6.039], [10.4, 7.28, 5.926], [2.547, 5.174, 7.469], [3.906, 0.121, 8.838], [10.25, 8.629, 10.004], [8.208, 7.57, 8.826], [5.4, 6.366, 7.392], [3.919, 6.022, 5.342], [6.625, 0.3, 8.567], [1.715, 1.569, 8.368], [3.326, 1.662, 10.75], [4.995, 1.237, 6.733], [9.597, 8.398, 8.557], [3.162, 4.442, 8.797], [3.12, 7.67, 7.27], [1.366, 6.71, 5.524], [7.625, 1.919, 16.461], [8.979, 1.209, 15.911], [2.122, 9.05, 22.653], [2.123, 5.552, 22.658], [5.206, 3.852, 16.77], [4.395, 3.558, 18.622], [2.12, 2.049, 22.654], [4.638, 2.285, 15.316], [0.428, 5.524, 18.919], [5.018, 0.353, 18.265], [0.286, 3.84, 16.833], [7.507, 5.88, 15.486], [2.64, 4.17, 17.987], [0.589, 8.812, 18.958], [4.527, 3.802, 20.644], [9.23, 6.852, 12.318], [9.777, 3.807, 20.643], [3.273, 7.3, 22.229], [2.9, 7.007, 17.425], [5.527, 5.463, 18.922], [9.78, 7.299, 20.644], [9.851, 9.254, 15.16], [3.269, 0.3, 22.226], [7.048, 0.302, 20.84], [8.245, 9.695, 16.158], [0.687, 9.05, 21.124], [5.938, 5.551, 21.128], [1.764, 2.17, 17.369], [3.061, 6.62, 13.957], [9.774, 0.306, 20.641], [1.802, 3.802, 20.839], [9.813, 9.054, 22.592], [9.811, 2.054, 22.594], [5.781, 2.107, 19.036], [9.815, 5.551, 22.6], [3.469, 9.3, 18.192], [8.41, 5.6, 18.368], [9.638, 7.294, 18.56], [9.694, 3.827, 18.513], [7.052, 3.803, 20.838], [4.943, 6.529, 14.367], [0.402, 2.271, 18.936], [2.646, 2.603, 15.612], [4.523, 0.301, 20.644], [7.374, 5.551, 22.657], [4.564, 9.052, 22.602], [1.381, 0.266, 16.739], [6.807, 5.098, 17.252], [8.519, 0.302, 22.226], [0.337, 7.227, 16.899], [4.564, 5.549, 22.597], [8.523, 7.301, 22.228], [1.807, 7.301, 20.838], [3.27, 3.799, 22.228], [7.371, 2.053, 22.655], [7.054, 7.3, 20.84], [5.934, 2.053, 21.128], [7.373, 9.05, 22.654], [4.569, 7.532, 18.514], [7.964, 3.245, 17.414], [5.935, 9.05, 21.129], [4.616, 0.653, 16.316], [3.374, 1.756, 18.447], [0.684, 2.052, 21.125], [1.688, 5.755, 14.999], [8.521, 3.802, 22.227], [1.798, 0.301, 20.837], [1.693, 8.906, 17.373], [0.686, 5.552, 21.128], [5.807, 9.042, 18.975], [1.538, 5.508, 17.02], [4.529, 7.307, 20.647], [4.561, 2.051, 22.596], [4.236, 7.546, 11.182], [6.289, 7.149, 15.259], [5.666, 6.62, 11.485], [3.007, 6.582, 11.99], [9.749, 6.935, 14.556], [6.978, 8.684, 14.939], [5.749, 6.989, 16.944], [2.466, 0.48, 13.002], [0.376, 0.796, 14.537], [8.406, 8.46, 17.632]]}, "run_times": ["melt and quench of 2 cells with the learned potential PET-MAD, 64 runs (154 atoms): 1,842 to 5,367 s each on 4 vCPUs (AMD EPYC, Intel Xeon).", "r²SCAN relaxation, 128 runs (154 atoms): 109 to 813 s each on 16 vCPUs (AMD EPYC, Intel Xeon).", "HSE06 single point, 4 runs (154 atoms): 447 to 645 s each on 16 vCPUs (AMD EPYC)."]}